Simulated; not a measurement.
{"formula": "Mn3Nb(PO4)4", "space_group": "P1", "property": "surface energy and band edges", "of": {"face": "(0 1 0)", "terminations": ["2 O, with MnNbP2O4 at 1.16 Å beneath it as cut", "O, with O at 0.19 Å and Mn2P2O4 at 1.26 Å beneath it as cut"]}, "method": {"name": "r²SCAN+U (U = 1.7 eV on Mn) on a slab", "program": "dft"}, "notes": ["The cut breaks 6.1 Mn–O (2.14 to 2.24 Å) and 2.0 Nb–O (2.01 Å) bonds per nm², for the two new faces together.", "The slab's two sides differ, so its energy and stress are their means, and any pair of numbers is in the order of the terminations.", "With a U, the d or f electrons at a face may have several states, and no other was sought.", "The slab is bare and stoichiometric. A learned potential (PET-OMat) chose its cut.", "The remaining notes are on the crystal's structure and ground state.", "In our tests on oxides, the gap in r²SCAN with a U missed measured ones by 0.5 eV on average, and was about as often too wide as too narrow.", "r²SCAN+U can choose the wrong magnetic order, or give one to a crystal that really has none."], "caution": "Some of these results are doubtful; see the notes after them.", "structure": {"cell": {"a": 4.954, "b": 6.01, "c": 9.939, "alpha": 89.54, "beta": 88.68, "gamma": 89.56}, "sites": [["Mn", "1a", 0, 0, 0], ["Mn", "1a", 0.1394, 0.4854, 0.4407], ["Mn", "1a", 0.503, 0.4877, 0.947], ["Nb", "1a", 0.6326, 0.9805, 0.5071], ["P", "1a", 0.2264, 0.9862, 0.3189], ["P", "1a", 0.4768, 0.9753, 0.8244], ["P", "1a", 0.646, 0.4791, 0.6388], ["P", "1a", 0.9529, 0.4956, 0.1236], ["O", "1a", 0.2454, 0.9928, 0.1717], ["O", "1a", 0.2611, 0.4816, 0.0937], ["O", "1a", 0.3306, 0.176, 0.8851], ["O", "1a", 0.3362, 0.7682, 0.8848], ["O", "1a", 0.3493, 0.4816, 0.6138], ["O", "1a", 0.3779, 0.177, 0.3942], ["O", "1a", 0.3822, 0.79, 0.3907], ["O", "1a", 0.4153, 0.9756, 0.6646], ["O", "1a", 0.7264, 0.4797, 0.7839], ["O", "1a", 0.7779, 0.9769, 0.827], ["O", "1a", 0.7854, 0.2731, 0.5641], ["O", "1a", 0.7871, 0.6825, 0.5614], ["O", "1a", 0.8, 0.3051, 0.0514], ["O", "1a", 0.8178, 0.7048, 0.0668], ["O", "1a", 0.9228, 0.475, 0.2764], ["O", "1a", 0.9339, 0.9815, 0.3764]], "relaxed_in": "r²SCAN+U (U = 1.7 eV on Mn)", "starting_structure": "a calculated one from the Materials Project", "slab": {"atoms": 144, "thickness_A": 18.0, "surface_cell": {"a": 9.91, "b": 9.94, "gamma": 88.7}}}, "values": {"mean_surface_energy_J_per_m2": null, "ionisation_energy_eV": null, "electron_affinity_eV": null}, "ground_state": {"method": "r²SCAN+U", "program": "dft", "energy_above_hull_meV_per_atom": 69, "magnetic_order": "antiferromagnetic"}, "notes_on_the_results": {"notes": ["As cut, the slab has an electric field inside, from a polar cut or from charge that passes between its sides, and it wasn't relaxed. Another termination of this face needn't have one. Such a field tilts a slab's levels, and makes its energy depend on its thickness. So its figures are unreliable, and none is given as a value.", "The remaining notes are on the crystal's structure and ground state.", "The crystal's relaxation began in space group Pm with 24 atoms in the primitive cell, and didn't keep that symmetry."], "on_the_method": {"known_error": "None applies, since it gives no value."}}, "run_times": {"this_property": ["The learned potential PET-OMat, first guess at the structure, which DFT may not use (48 atoms): 20 s on 4 vCPUs (AMD EPYC).", "The learned potential PET-OMat, screening and relaxations of candidate slabs, 10 runs: from 8 s (at most 96 atoms) to 11 min (at most 200 atoms, 7 faces) on 16 vCPUs, summing to 49 min.", "r²SCAN+U single point, 27 runs (spin-polarised): from 53 s (48 atoms, 72 k-points) to 46 min (240 atoms, 9 k-points, cell with vacuum) on 16 vCPUs, summing to 6.0 h.", "r²SCAN+U single point, 6 runs (spin-polarised, cell with vacuum): from 17 min (144 atoms, 30 k-points) to 75 min (240 atoms, 30 k-points) on 32 vCPUs (Intel Xeon), summing to 3.8 h.", "r²SCAN+U relaxation in a fixed cell, 7 runs (spin-polarised): from 6.6 min (48 atoms, 72 k-points, 8 steps) to 36 min (240 atoms, 4 k-points, cell with vacuum, 11 steps) on 16 vCPUs (Intel Xeon), summing to 2.1 h.", "r²SCAN+U single point with band energies, 4 runs (spin-polarised): from 36 s (48 atoms, 40 k-points, bands at 1 k-point) to 35 min (240 atoms, 9 k-points, bands at 14 k-points, cell with vacuum) on 16 vCPUs, summing to 68 min.", "HSE06 single point with band energies (48 atoms, 18 k-points, bands at 1 k-point, spin-polarised): 1.9 min on 32 vCPUs (Intel Xeon).", "HSE06 single point, 2 runs (spin-polarised, cell with vacuum): 2.7 h (96 atoms, 6 k-points) and 4.4 h (144 atoms, 4 k-points) on 32 vCPUs (Intel Xeon).", "Together these used 510 vCPU-hours.", "These runs were for 8 cuts of its faces together."]}}